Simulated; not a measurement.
{"formula": "PdPb2", "space_group": "I4/mcm", "property": "the elastic constants, and the bulk, shear and Young's moduli, in a hybrid", "method": {"name": "small strains in a hybrid, starting from the crystal as relaxed in r²SCANh", "program": "dft", "run_in": "r²SCANh", "as_run": ["The DFT code strained the relaxed crystal in r²SCANh. Its stresses are corrected for a coarse k-mesh by runs of r²SCAN. r²SCAN has next to no gap there, so a second coarse mesh checks that correction. With unscreened exchange a metal's shear constants may be further off."], "in_general": "The crystal is strained slightly along each independent direction, in the hybrid that relaxed it and its own magnetic order. Each cell's atoms are relaxed on a coarse k-mesh, and r²SCAN's change of stress on a fine one corrects for that, except in a magnetic or correlated insulator, or where a strain nearly closes r²SCAN's gap. The moduli are Hill's means at 0 K. The DFT code relaxes the crystal and each strained cell's atoms, and gives the stresses. Our own scripts combine them and fit the constants.", "caveats": ["Those differ slightly, which adds to the error of any difference between the runs, and can by itself fail a check."]}, "caution": "Some of these results are doubtful; see the notes after them.", "structure": {"cell": {"a": 6.849, "c": 5.989}, "sites": [["Pd", "4a", 0, 0, 0.25], ["Pb", "8h", 0.1634, 0.6634, 0]], "relaxed_in": "r²SCANh", "starting_structure": "a measured one from the Crystallography Open Database"}, "values": {"bulk_modulus_in_GPa": 76, "shear_modulus_in_GPa": 19, "Young's_modulus_in_GPa": 53}, "notes_on_the_results": {"notes": ["The DFT code strained the relaxed crystal in r²SCANh. Its stresses are corrected for a coarse k-mesh by runs of r²SCAN. r²SCAN has next to no gap there, so a second coarse mesh checks that correction. With unscreened exchange a metal's shear constants may be further off.", "Elastic constants in GPa (atoms relaxed under strains of about 2%, x along a and y in the plane of a and b): C₁₁ = 122, C₁₂ = 58.2, C₁₃ = 57.2, C₃₃ = 101, C₄₄ = 11.5, C₆₆ = 23.1.", "A polycrystal, by Hill's mean: bulk modulus 76.3 GPa, shear modulus 19.0 GPa, Young's modulus 52.8 GPa, Poisson's ratio 0.38.", "With 216 k-points on the coarse mesh in place of 125, the bulk and shear moduli are 76.2 and 18.7 GPa, and single strains' stiffnesses move by up to 10%.", "Held at r²SCANh's lattice and not its own, and with its atoms relaxed, r²SCAN gives a bulk modulus of 77.6 GPa and a shear modulus of 20.2 GPa."], "on_the_method": {"caveats": ["With 216 k-points on the coarse mesh in place of 125, the bulk and shear moduli are 76.2 and 18.7 GPa, and single strains' stiffnesses move by up to 10%."]}}, "run_times": {"this_calculation": ["r²SCAN relaxation in a fixed cell for the elastic constants, 5 runs (6 atoms, 12×12×12 k-mesh): from 27 s (3 steps) to 63 s (5 steps) on 16 vCPUs, summing to 3.3 min.", "r²SCANh relaxation in a fixed cell for the elastic constants, 4 runs (6 atoms, 5×5×5 k-mesh): from 2.7 min to 4.6 min (both of those: 3 steps) on 16 vCPUs, summing to 14 min.", "r²SCAN single point for the elastic constants, 8 runs (6 atoms): from 25 s (5×5×5 k-mesh) to 33 s (6×6×6 k-mesh) on 4 vCPUs (Intel Xeon), summing to 3.8 min.", "r²SCAN single point for the elastic constants, 4 runs (6 atoms, 12×12×12 k-mesh): 17 to 26 s each on 16 vCPUs (Intel Xeon), summing to 84 s.", "r²SCANh single point for the elastic constants, 4 runs (6 atoms, 6×6×6 k-mesh): 41 s to 1.9 min each on 16 vCPUs, summing to 4.3 min.", "Together these used 6.3 vCPU-hours."]}}